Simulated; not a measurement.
{"formula": "La2PdSi3", "space_group": "Fmmm", "property": "Bader charges", "method": {"name": "r²SCAN, with Bader's analysis of the density", "program": "our DFT code", "known_error": "In our tests on over 100 crystals, our DFT code's and VASP's mean charges of an element differed by 0.01 e in the median, and by about 0.3 e at most, in perchlorates, where our DFT code's match a calculation with all the electrons."}, "notes": ["Sites are numbered by element in the order of the structure's list, and are given only where an element's atoms differ by 0.05 e or more.", "A Bader charge is not an oxidation state: in a salt it's usually smaller, and in an alloy it also counts how the atoms share the space.", "Our own script averages the atoms' charges, and gives any maximum of the density on a bond between two like atoms of a non-metal or metalloid to those atoms.", "Electrons between the atoms, as in an electride, count as an atom's unless the density has a maximum there."], "structure": {"cell": {"a": 8.332, "b": 8.832, "c": 14.389}, "sites": [["La", "8f", 0.25, 0.25, 0.25], ["La", "8h", 0, 0.2463, 0], ["Pd", "8i", 0, 0, 0.333], ["Si", "8i", 0, 0, 0.165], ["Si", "16n", 0.2486, 0, 0.0828]], "relaxed_in": "r²SCAN", "starting_structure": "a calculated one from the Alexandria database"}, "values": {"mean_charges_e": {"La": 1.52, "Pd": -1.14, "Si": -0.64}, "charges_of_unlike_sites_e": {"La1": 1.55, "La2": 1.49}, "mean_basin_volumes_Å3": {"La": 22.4, "Pd": 23.6, "Si": 21.4}}, "ground_state": {"method": "r²SCAN", "program": "our DFT code", "energy_above_hull_meV_per_atom": 0, "magnetic_order": "none"}, "run_times": {"this_property": ["Our DFT code, r²SCAN single point with Bader charges (12 atoms, 360 k-points): 14 s on 16 vCPUs (AMD EPYC)."]}}